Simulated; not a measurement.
{"formula": "KNaMn2F6", "space_group": "Cm", "property": "refractive index and optical absorption", "method": {"name": "r²SCAN+U by independent particles, moved to HSE06's gap, without excitons, local fields, phonons or spin–orbit coupling", "program": "dft", "known_error": "We have no test on magnets, and in our tests on 54 other crystals with direct gaps over 1.2 eV, it missed the refractive index measured below the gap by 3% on average."}, "notes": ["In a magnet one shift for all transitions is crude, and those within an ion's own shell, which colour many such crystals, are missing.", "The onsets share the error of HSE06's gap. We have no test on such salts of divalent manganese, and in our tests on ten ionic halides without moments, to which it gave 4 to 6 eV, HSE06 was 1.1 to 2.6 eV narrower than the measured band gap.", "The remaining notes are on the crystal's structure and ground state.", "In our tests on five chlorides and bromides, the gap in r²SCAN with a U was up to 1.5 eV too narrow. We have tested no fluoride, whose gap may be several eV too narrow.", "r²SCAN+U can choose the wrong magnetic order, or give one to a crystal that really has none."], "structure": {"cell": {"a": 8.177, "b": 8.106, "c": 5.79, "beta": 134.08}, "sites": [["K", "2a", 0, 0, 0], ["Na", "2a", 0.4749, 0, 0.0109], ["Mn", "4b", 0.004, 0.2516, 0.5115], ["F", "2a", 0.0555, 0, 0.4913], ["F", "2a", 0.4984, 0, 0.6269], ["F", "4b", 0.2338, 0.3127, 0.4666], ["F", "4b", 0.2679, 0.2074, 0.0113]], "relaxed_in": "r²SCAN+U (U = 1.7 eV on Mn)", "starting_structure": "a calculated one from the Alexandria database"}, "values": {"refractive_index_at_long_wavelengths": 1.46, "electronic_permittivity": 2.13, "refractive_index_at_589_nm": 1.47, "birefringence_at_long_wavelengths": 0.004, "birefringence_at_589_nm": 0.004, "abbe_number": 72, "onset_of_direct_absorption_at_1_per_μm_eV": 6.01, "onset_above_band_gap_eV": 0.98, "onset_of_direct_absorption_at_10_per_μm_eV": 6.92, "direct_absorption_at_589_nm_per_μm": 0, "efficiency_of_an_ideal_solar_cell_0.5_μm_thick_by_direct_absorption_percent": 0.0}, "ground_state": {"method": "r²SCAN+U", "program": "dft", "energy_above_hull_meV_per_atom": 19, "magnetic_order": "antiferromagnetic"}, "notes_on_the_results": {"notes": ["Every transition is moved up by 1.09 eV, which makes the least direct gap 5.12 eV, as in HSE06. The band gap in HSE06 is 5.03 eV, and without phonons nothing is absorbed between the two.", "The transition across r²SCAN+U's least direct gap, at Γ, is forbidden or nearly so: its Kane energy 2|p|²/m is under 0.01 eV. No transition at that point up to 3.0 eV higher has a mean Kane energy of 1 eV.", "Direct absorption that is under 1 per μm, but can still matter in a thick piece, begins at the least direct gap of 5.12 eV.", "Some polarisation reaches 1 per μm at 5.95 eV, and at 6.15 eV all of them do, a spread of 0.20 eV. The first polarisation lies along b and the last nearly perpendicular to the ab plane, 90° apart.", "Up to 12 eV, the mean ε₂, smoothed by 0.1 eV, has peaks of 0.54 at 7.0 eV, 1.5 at 8.0 eV and 1.9 at 10.3 eV."]}, "run_times": {"this_property": ["HSE06 single point with band energies (10 atoms, 48 k-points, bands at 4 k-points, spin-polarised): 62 s on 16 vCPUs (Intel Xeon).", "r²SCAN+U single point with independent-particle optics (10 atoms, 300 k-points, 150-point k-mesh for the optics, 86 bands, k·p interpolation between the k-points, spin-polarised): 1.9 min on 16 vCPUs (Intel Xeon).", "r²SCAN+U single point with independent-particle optics (10 atoms, 300 k-points, 1 k-point for the optics, 28 empty bands, spin-polarised): 87 s on 16 vCPUs (Intel Xeon).", "Together these used 70 vCPU-minutes."]}}